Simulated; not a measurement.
{"formula": "PuPt5", "space_group": "F-43m", "property": "optical response and colour of a metal", "method": {"name": "r²SCAN", "program": "dft", "known_error": "In our tests on 21 metals, its reflectance near 633 nm missed the measured one by 4 percentage points in the median, but by 19 to 28 in copper, TiN and AuAl₂, and in an earlier test by 38 in VN."}, "notes": ["The spectrum is that of independent particles, without local fields or spin–orbit coupling. The free electrons' damping isn't calculated, but taken as 0.1 eV. The transitions between bands are smeared by 0.1 eV, and their lifetimes, which would smooth peaks and dips, are left out.", "A reflectance is a flat surface's at normal incidence, and the colour is that of its mirror reflection in daylight. They and ε are means over polarisations. The film is free-standing and has that mean ε, and the sunlight is AM1.5G. The sphere is far smaller than the wavelength, and a value for a range is a mean over photon energy.", "The lowest plasmon is taken as the first energy at which ε₁ rises through zero with an ε₂ under 2, or under 5 if that zero is sharp.", "The remaining notes are on the crystal's structure and ground state.", "A real form can lie above another if it is made at high pressure or temperature. DFT can also misrank two forms, as r²SCAN puts rutile above anatase, and hcp Co above bcc.", "A partly filled 5f shell has several states in r²SCAN, and a calculation can end in one that is up to 0.1 eV per atom above the lowest, with another gap and another ranking of the magnetic orders. In our tests, r²SCAN's volumes for metals with moments on plutonium ran from 6% too small to 10% too large.", "The ground state's moments on plutonium are the spins alone, without the orbital moments that spin–orbit coupling brings. The real moments on plutonium, and their order, may be quite different, and in many such metals they vanish.", "DFT can miss strong correlation in the 5f bands of plutonium, so the real states at the Fermi level may be quite different.", "r²SCAN can give a metal moments that are too large, or that the real one lacks, and can choose the wrong order."], "caution": "Some of these results are doubtful; see the notes after them.", "structure": {"cell": {"a": 7.49}, "sites": [["Pu", "4a", 0, 0, 0], ["Pt", "4c", 0.25, 0.25, 0.25], ["Pt", "16e", 0.6245, 0.6245, 0.6245]], "relaxed_in": "r²SCAN", "starting_structure": "a calculated one from the Materials Project"}, "values": {"unscreened_plasma_energy_of_free_electrons_eV": 3.13, "least_unscreened_plasma_energy_over_polarisations_eV": 2.79, "polarisation_of_plasmon_and_onset": "in the direction in which the crystal conducts best", "lowest_plasmon_eV": null, "interband_onset_eV": null, "reflectance_percent": {"450 nm": 59, "550 nm": 61, "633 nm": 62, "650 nm": 63}, "permittivity_at_633_nm": {"ε1": -6.4, "ε2": 25}, "interband_ε2": {"0.5 eV": 110, "0.75 eV": 73, "1 eV": 59, "1.25 eV": 41, "1.5 eV": 33, "2 eV": 24, "3 eV": 15, "5 eV": 8.6}, "plasmonic_quality_−ε1/ε2_at_633_nm": 0.25, "colour_CIELAB": {"L*": 82, "a*": -1, "b*": 2, "C*": 2}, "sunlight_absorbed_by_an_opaque_piece_percent": 34, "daylight_through_a_10_nm_film_percent": 17, "absorption_of_a_small_sphere_in_water_um2_per_um3": {"400 to 700 nm": 13, "700 to 1350 nm": 3.7}, "mean_interband_ε2_from_800_to_2500_nm": 59}, "ground_state": {"method": "r²SCAN", "program": "dft", "energy_above_hull_meV_per_atom": 88, "magnetic_order": "antiferromagnetic"}, "notes_on_the_results": {"notes": ["The free electrons' plasma energy is 3.13 eV (3.3 along a, 3.3 along b and 2.8 along c). The plasmon is given for light polarised in the direction in which the crystal conducts best. That polarisation's ε₁ first rises through zero at 10.55 eV, but with an ε₂ of 2.7 that is too damped to count as a plasmon. With such a loss a zero counts only if its width is under a fifth of its energy, and this one's width is 7.17 eV. That polarisation has no plasmon up to 24 eV.", "For light polarised in the direction in which the crystal conducts best, the ε₂ of the transitions between bands is already over 1 at 0.3 eV, the lowest energy that is looked at, so no onset is given.", "The absorption of a small sphere of it in water has no strong, clear peak between 0.5 and 5 eV, but rises to 56 μm² per μm³ by 5 eV. The sphere's plasmon needs ε₁ near −3.5 and a small ε₂.", "From 4.40 eV to 4.69 eV, ε₁ is negative for one polarisation and positive for another. But to count as hyperbolic it has to be larger in size than ε₂ in both, and no such range is 0.05 eV wide. Within that stretch it comes nearest at 4.51 eV, where ε is −0.33 + 8.1i along a and 0.34 + 8.3i along c.", "These are the figures of the magnetic order that is given, and can change much with that order. The plasma energy and colour can be far off if the moments are false. Correlation, which makes the electrons of a narrow f band heavier, is left out, so the real plasma energies are probably lower. Its magnetic order, with its orbitals, has less symmetry than the structure, and so adds to any difference between polarisations. Domains, or warmth, would average that part out. r²SCAN misplaces the f levels of Pu, so the transitions from or to them are unreliable.", "The remaining notes are on the crystal's structure and ground state.", "The crystal lies 88 meV per atom above another structure of this formula, in space group P6/mmm.", "In its magnetic order, a distortion strains the crystal by up to 0.3%, which is averaged out in the structure that is given."]}, "run_times": {"this_property": ["r²SCAN single point with independent-particle optics (12 atoms, 400 k-points, 136 empty bands, k·p interpolation between the k-points, spin-polarised): 1.9 h on 16 vCPUs (AMD EPYC)."]}}